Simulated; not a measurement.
{"formula": "MgScVS4", "space_group": "Imma", "property": "a calculation that gave no result", "of": {"calculation": "magnetocrystalline anisotropy", "settings": {"functional": "r2SCAN", "self-consistent": false}}, "method": {"name": "magnetocrystalline anisotropy, for the crystal as relaxed in r²SCAN", "program": "dft"}, "notes": ["The remaining notes are on the crystal's structure and ground state.", "r²SCAN can choose the wrong magnetic order, or give one to a crystal that really has none."], "caution": "The crystal's structure or ground state is in some doubt; see the notes after the results.", "structure": {"cell": {"a": 7.425, "b": 7.45, "c": 10.346}, "sites": [["Mg", "4e", 0, 0.25, 0.6261], ["Sc", "4a", 0, 0, 0], ["V", "4c", 0.25, 0.25, 0.25], ["S", "8h", 0, 0.0276, 0.2478], ["S", "8i", 0.2372, 0.25, 0.0132]], "relaxed_in": "r²SCAN", "starting_structure": "a calculated one from the Alexandria database"}, "ground_state": {"method": "r²SCAN", "program": "dft", "energy_above_hull_meV_per_atom": 42, "magnetic_order": "antiferromagnetic"}, "notes_on_the_results": {"notes": ["The anisotropy is not settled, since the spins' response to spin–orbit coupling comes out unstable. An unstable response may be the method's fault, or the calculated collinear order may be no minimum.", "The remaining notes are on the crystal's structure and ground state.", "In its magnetic order, a distortion strains the crystal by up to 0.9% and shifts atoms by up to 0.03 Å, which is averaged out in the structure that is given.", "Without a U, the gap in r²SCAN of a compound with moments on an open d shell can be several times too narrow."]}, "run_times": {"this_calculation": ["r²SCAN single point with force-theorem magnetic anisotropy, stopped by an error, 3 runs (28 atoms, 30 k-points, spin-polarised): 3.0 to 3.6 min each on 16 vCPUs, summing to 10 min."]}}